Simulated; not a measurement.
{"formula": "Au3SnP7", "space_group": "P2_1/m", "property": "elastic stiffness", "method": {"name": "r²SCAN, from the stresses under strains of about 1% with the atoms relaxed, at 0 K", "program": "dft", "known_error": "In our tests of r²SCAN on semiconductors and insulators without moments, the bulk modulus was typically 6% from the measured one (167 crystals), and the shear modulus 4%, mostly too high (57)."}, "notes": ["The constants are the independent ones, in Voigt's notation, with x along a and y in the plane of a and b.", "The first three moduli are a polycrystal's, as Hill's means of Reuss's and Voigt's bounds, and they give the sound speeds and the Debye temperature. The hydrostatic bulk modulus is a single crystal's, in the limit of zero pressure. The minimum conductivity is Cahill's estimate of what vibrations alone would carry in the same solid fully disordered, at high temperature, and isn't the crystal's.", "An elastically stable crystal can still have unstable vibrations.", "The values leave out spin–orbit coupling."], "caution": "The crystal's structure or ground state is in some doubt; see the notes after the results.", "values": {"bulk_modulus_GPa": 94.1, "shear_modulus_GPa": 50.6, "young_modulus_GPa": 129, "poisson_ratio": 0.27, "elastically_stable": true, "elastic_constants_GPa": {"C11": 171, "C12": 61.9, "C13": 48.6, "C22": 158, "C23": 42.2, "C33": 216, "C44": 43.6, "C55": 39.3, "C66": 58.5, "C15": 17.4, "C25": -14.4, "C35": 3.2, "C46": -13.3}, "density_g_per_cm3": 7.19, "hydrostatic_bulk_modulus_GPa": 93.7, "bulk_modulus_bounds_GPa": [93.7, 94.5], "shear_modulus_bounds_GPa": [46.7, 54.4], "universal_anisotropy_index": 0.83, "bulk_over_shear_modulus": 1.86, "young_moduli_along_x_y_z_GPa": [129, 121, 197], "linear_compressibilities_along_x_y_z_per_TPa": [3.51, 4.12, 3.04], "longitudinal_sound_speed_km_per_s": 4.74, "transverse_sound_speed_km_per_s": 2.65, "mean_sound_speed_km_per_s": 2.95, "debye_temperature_K": 327, "minimum_lattice_thermal_conductivity_W_per_m_K": 0.77}, "structure": {"cell": {"a": 6.331, "b": 11.06, "c": 6.449, "beta": 108.72}, "sites": [["Au", "2e", 0.0715, 0.25, 0.3157], ["Au", "4f", 0.3146, 0.6, 0.6881], ["Sn", "2e", 0.69, 0.25, 0.9585], ["P", "2e", 0.2635, 0.25, 0.7146], ["P", "4f", 0.1653, 0.0788, 0.8337], ["P", "4f", 0.2004, 0.5882, 0.2908], ["P", "4f", 0.2812, 0.0917, 0.195]], "relaxed_in": "r²SCAN", "starting_structure": "a calculated one from the Materials Project"}, "ground_state": {"method": "r²SCAN", "program": "dft", "energy_above_hull_meV_per_atom": 0, "magnetic_order": "none"}, "notes_on_the_results": {"notes": ["The remaining notes are on the crystal's structure and ground state.", "In r²SCAN, a gap as narrow as this crystal's is often half the real one, or less."]}, "run_times": {"this_property": ["r²SCAN relaxation in a fixed cell for the elastic constants, 8 runs (22 atoms, 600 k-points): from 4.6 min (5 steps) to 8.0 min (6 steps) on 16 vCPUs (AMD EPYC), summing to 50 min."]}}